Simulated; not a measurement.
{"formula": "Ba2Ag5Zn5", "space_group": "Amm2", "property": "electric field gradients and quadrupole couplings", "method": {"name": "r²SCAN", "program": "dft", "known_error": "In our tests on 74 crystals, 83 quadrupole couplings of various elements lay typically 10% from the measured ones, and within 25% four times in five, though small ones can be far off."}, "notes": ["The gradients are for atoms at rest. Vzz is the tensor's principal value of largest size. A coupling is the size of eQVzz/h, for the isotope's tabulated quadrupole moment Q (Stone, IAEA, INDC(NDS)-0833, 2021). A site's number counts its element's sites in the structure's order."], "caution": "Some of these results are doubtful; see the notes after them.", "values": {"sites": {"Ba1": {"Vzz_1e21_V_per_m2": 6.81, "asymmetry": 0.78, "isotope": "137Ba", "quadrupole_coupling_size_MHz": 38.9, "highest_NQR_line_MHz": 21.3}, "Ba2": {"Vzz_1e21_V_per_m2": -6.05, "asymmetry": 0.65, "isotope": "137Ba", "quadrupole_coupling_size_MHz": 34.6, "highest_NQR_line_MHz": 18.4}, "Ag1": {"Vzz_1e21_V_per_m2": 7.37, "asymmetry": 0.78}, "Ag2": {"Vzz_1e21_V_per_m2": 9.33, "asymmetry": 0.86}, "Ag3": {"Vzz_1e21_V_per_m2": -8.1, "asymmetry": 0.89}, "Zn1": {"Vzz_1e21_V_per_m2": -3.14, "asymmetry": 0.19, "Vzz_axis": "along b", "isotope": "67Zn", "quadrupole_coupling_size_MHz": 9.25, "highest_NQR_line_MHz": 2.76}, "Zn2": {"Vzz_1e21_V_per_m2": 1.3, "asymmetry": 0.82, "Vzz_axis": "at 66° to its shortest bond (to Ag)", "isotope": "67Zn", "quadrupole_coupling_size_MHz": 3.82, "highest_NQR_line_MHz": 1.04}}}, "structure": {"cell": {"a": 5.367, "b": 10.822, "c": 8.877}, "sites": [["Ba", "2a", 0, 0, 0], ["Ba", "2b", 0.5, 0, 0.3456], ["Ag", "2a", 0, 0, 0.6078], ["Ag", "4d", 0, 0.1955, 0.3942], ["Ag", "4e", 0.5, 0.1866, 0.9374], ["Zn", "2b", 0.5, 0, 0.7366], ["Zn", "8f", 0.253, 0.2091, 0.6654]], "relaxed_in": "r²SCAN", "starting_structure": "a calculated one, made by putting other elements into a structure from the Materials Project or the Crystallography Open Database and relaxing it with the learned potential PET-OMat"}, "ground_state": {"method": "r²SCAN", "program": "dft", "energy_above_hull_meV_per_atom": 5, "magnetic_order": "none"}, "notes_on_the_results": {"notes": ["At Ba1, Ba2, Ag1, Ag2 and Ag3, a coarser mesh of k-points may change the gradient by up to a quarter, or by 0.04 × 10²¹ V/m² where it is small.", "Where the asymmetry is near 1, Vzz's sign and axis say little."]}, "run_times": {"this_property": ["r²SCAN single point with electric field gradients (12 atoms, 720 k-points): 44 s on 16 vCPUs (AMD EPYC).", "r²SCAN single point with electric field gradients (12 atoms, 336 k-points): 73 s on 4 vCPUs (AMD EPYC).", "Together these used 17 vCPU-minutes."]}}